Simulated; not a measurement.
{"formula": "CaN2Br2", "space_group": "C2/m", "property": "electric field gradients and quadrupole couplings", "method": {"name": "r²SCAN+rVV10", "program": "dft", "known_error": "In our tests on 74 crystals, 83 quadrupole couplings of various elements lay typically 10% from the measured ones, and within 25% four times in five, though small ones can be far off."}, "notes": ["The gradients are for atoms at rest. Vzz is the tensor's principal value of largest size. A coupling is the size of eQVzz/h, for the isotope's tabulated quadrupole moment Q (Stone, IAEA, INDC(NDS)-0833, 2021).", "The remaining notes are on the crystal's structure and ground state.", "The gap in r²SCAN+rVV10 is typically 20 to 30% too narrow, by our tests."], "values": {"sites": {"Ca": {"Vzz_1e21_V_per_m2": 0.71, "asymmetry": 0.0, "isotope": "43Ca", "quadrupole_coupling_size_MHz": 0.699, "highest_NQR_line_MHz": 0.15}, "N": {"Vzz_1e21_V_per_m2": -11.5, "asymmetry": 0.0, "isotope": "14N", "quadrupole_coupling_size_MHz": 5.67, "highest_NQR_line_MHz": 4.26}, "Br": {"Vzz_1e21_V_per_m2": -2.44, "asymmetry": 0.07, "Vzz_axis": "at 56° to its shortest bond (to Ca)", "isotope": "79Br", "quadrupole_coupling_size_MHz": 18.2, "highest_NQR_line_MHz": 9.13}}}, "structure": {"cell": {"a": 7.282, "b": 4.215, "c": 9.461, "beta": 99.42}, "sites": [["Ca", "2a", 0, 0, 0], ["N", "4i", 0.0582, 0, 0.47], ["Br", "4i", 0.3691, 0, 0.1679]], "relaxed_in": "r²SCAN+rVV10", "starting_structure": "a calculated one from the Alexandria database"}, "ground_state": {"method": "r²SCAN+rVV10", "program": "dft", "energy_above_hull_meV_per_atom": 9, "magnetic_order": "none"}, "notes_on_the_results": {"notes": ["By Löwdin's projections, Br's p orbital along the axis of Vzz holds 1.84 electrons, and the two across it 1.82 each on average. These counts move charge from anions to cations, so they compare only between sites with like neighbours, and to about 0.03 electron. In our tests an imbalance of under 0.2 electron followed the gradient poorly."]}, "run_times": {"this_property": ["r²SCAN+rVV10 single point with electric field gradients (5 atoms, 300 k-points): 14 s on 4 vCPUs (Intel Xeon).", "r²SCAN+rVV10 single point (5 atoms, 300 k-points): 17 s on 4 vCPUs (Intel Xeon).", "Together these used 2.1 vCPU-minutes."]}}